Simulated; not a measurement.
{"material": "amorphous Hf₄₈Y₂₆Al₂₀Zr₆ oxide", "nominal_atomic_percent": {"Al": 7.22, "Hf": 17.33, "O": 63.9, "Y": 9.39, "Zr": 2.17}, "how_its_cells_were_made": "The learned potential PET-MAD-S 1.6 cooled 6 melts of about 98 atoms (starting temperature 4200 to 4500 K) at 93 to 99 K/ps, with its pressure corrected to DFT's, to 45% of their starting temperature, and then to 300 K in a few ps. VASP, in r²SCAN+rVV10 without spin, then relaxed each glass's atoms and volume at 0 K. Springs kept the hot anions from pairing. So fast a quench leaves more disorder than a real glass has, and the composition may really crystallise or unmix.", "cell": "Number 6 of 6. One cell's values scatter about the glass's.", "atoms_in_the_cell": {"Al": 7, "Hf": 17, "O": 62, "Y": 9, "Zr": 2}, "structure": {"method": "A learned potential's quench, last relaxed in r²SCAN+rVV10 by our DFT code.", "cubic_cell_side_angstrom": 10.685, "positions_angstrom": {"Al": [[4.09, 3.3, 10.68], [1.84, 0.34, 10.19], [1.07, 4.87, 4.28], [6.9, 1.16, 9.17], [9.44, 4.97, 8.25], [3.84, 9.12, 2.01], [8.5, 10.12, 0.0]], "Hf": [[3.66, 3.34, 5.07], [6.21, 1.08, 1.94], [10.38, 7.27, 7.05], [9.32, 2.22, 2.86], [9.27, 10.12, 7.21], [7.24, 1.91, 5.54], [8.46, 5.05, 4.95], [5.81, 6.64, 3.74], [0.98, 7.44, 10.14], [4.28, 1.46, 7.7], [6.33, 4.09, 8.06], [2.05, 9.47, 7.27], [6.63, 4.39, 1.25], [0.57, 10.14, 1.86], [4.1, 6.24, 9.51], [6.49, 8.09, 6.58], [3.15, 5.81, 2.1]], "O": [[7.81, 5.43, 8.6], [10.36, 3.09, 1.4], [7.43, 3.82, 6.42], [2.79, 4.16, 0.78], [7.33, 9.76, 5.94], [6.36, 8.83, 8.44], [7.45, 5.32, 3.06], [8.53, 8.01, 7.72], [6.95, 0.2, 0.36], [10.18, 3.47, 8.49], [1.92, 6.38, 3.6], [0.12, 6.73, 0.95], [10.1, 8.71, 2.79], [7.69, 5.85, 0.46], [5.25, 0.61, 9.31], [2.57, 2.03, 6.64], [7.67, 2.7, 1.66], [2.76, 6.81, 0.28], [5.09, 5.28, 2.15], [3.73, 9.57, 0.38], [5.1, 2.59, 1.24], [0.44, 8.63, 8.34], [4.92, 7.86, 5.35], [7.55, 0.85, 3.48], [4.17, 10.27, 6.81], [5.24, 4.56, 10.09], [10.52, 6.22, 8.87], [0.9, 1.7, 9.64], [8.52, 0.26, 9.04], [2.81, 10.61, 8.8], [3.35, 7.98, 8.39], [9.71, 5.41, 6.56], [9.93, 8.79, 5.66], [7.27, 8.05, 3.13], [4.7, 5.16, 4.82], [2.69, 1.72, 4.06], [2.24, 9.32, 2.78], [0.44, 0.16, 7.22], [1.93, 9.99, 5.32], [6.44, 1.65, 7.45], [2.71, 4.18, 3.37], [4.94, 10.37, 2.7], [2.69, 5.36, 8.44], [7.27, 6.59, 5.43], [4.29, 7.55, 2.63], [1.62, 7.5, 6.3], [10.13, 5.86, 4.05], [9.55, 0.42, 1.0], [3.48, 2.5, 9.29], [0.93, 9.45, 10.68], [2.01, 4.53, 5.82], [9.03, 0.98, 5.93], [10.52, 0.64, 3.43], [5.48, 7.53, 10.31], [5.44, 6.15, 7.83], [8.29, 3.15, 4.29], [8.53, 8.41, 0.05], [0.26, 3.22, 4.0], [1.97, 0.8, 1.21], [4.61, 3.53, 7.05], [5.24, 1.85, 4.95], [7.3, 2.85, 9.55]], "Y": [[9.62, 2.29, 10.2], [8.47, 9.6, 4.04], [1.71, 3.4, 8.25], [1.03, 8.18, 4.25], [1.74, 2.69, 2.17], [3.51, 6.22, 6.43], [3.92, 10.66, 4.64], [8.95, 6.86, 2.03], [0.8, 1.33, 5.35]], "Zr": [[7.37, 7.26, 9.55], [4.59, 9.37, 9.35]]}}, "density": {"method": "The volume that VASP's r²SCAN+rVV10 gave after the learned potential's quench.", "known_error": "It was 4% from the measured density (root mean square) in 45 oxide glasses and dense films.", "g_per_cm3": 7.08}, "thermal_conductivity": {"method": "Calculated by the harmonic theory of Allen and Feldman, in r²SCAN+rVV10 without spin, by our plane-wave PAW DFT code. That relaxed the cell's atoms again at its volume, to 0.003 eV/Å, and found its force constants by perturbation theory, at 500 eV and Γ. They were interpolated to 4×4×4 wavevectors, with the long-ranged forces of the Born charges. A mode's diffusivity sums its couplings to the others by the heat flux, and we gave that sum's delta function a Gaussian's standard deviation of 1.2 meV, which is four spacings of the lower half of the modes. The modes have Bose–Einstein statistics, and the structure is frozen at every temperature. Anharmonicity, the long free paths of sound waves, any electrons' heat and a film's interfaces are left out.", "known_error": "It usually reads low, and it failed its check on films. For about 55 bulk oxide glasses at room temperature, it gave a median 0.8 of the measured value, and 0.65 to 1.1 for eight in ten. About a quarter of those were measured as diffusivities, which we multiplied by our own heat capacities. For 19 oxide and nitride films the median was 0.8 too, but that range was 0.5 to 1.6, and it predicted the changes between one laboratory's films no better than assuming none. In–Zn and In–Ga–Zn oxides read 0.45 to 0.75, and no oxide of Hf or Zr could be checked. Other temperatures are nearly unchecked, and the cold values can be much lower still, as Si₃N₄'s was at 100 K.", "at_300_k_w_per_m_k": 0.837, "along_x_y_and_z_at_300_k_w_per_m_k": [0.837, 0.8, 0.873], "by_temperature_w_per_m_k": {"100 K": 0.405, "150 K": 0.567, "200 K": 0.688, "250 K": 0.775, "300 K": 0.837, "400 K": 0.914, "500 K": 0.957, "600 K": 0.983}}, "dielectric_response": {"method": "Perturbation theory in r²SCAN+rVV10 by our DFT code, on a shifted 2×2×2 mesh, with the ions' part from the harmonic modes at Γ. One soft mode can dominate that part in a cell.", "known_error": "These weren't themselves checked against measurements. In 356 oxide cells both constants were a median 2% above those of a method in VASP, whose static constant erred by about 25% against measured oxides. That one was 1.6 to 1.8 times too high for five of nine films with much La or Zr, and only 0.4 to 0.6 of the four highest measured constants, those of Nb₂O₅, SrTa₂O₆, LaLuO₃ and a bismuth borate.", "electronic_dielectric_constant": 3.98, "static_dielectric_constant": 17.9, "mean_born_charges_e": {"Al": 2.96, "Hf": 4.81, "O": -2.35, "Y": 3.77, "Zr": 4.8}}, "run_times": ["r²SCAN+rVV10 relaxation, perturbation theory with a field and Allen–Feldman sums in our DFT code (97 atoms): 583 s on 16 vCPUs (AMD EPYC)."]}